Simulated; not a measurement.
{"formula": "CsRbNpF6", "space_group": "P-31c", "property": "Bader charges", "method": {"name": "r²SCAN+U (U = 1 eV on Np), with Bader's analysis of the density", "program": "our DFT code", "known_error": "In our tests on over 100 crystals, our DFT code's and VASP's mean charges of an element differed by 0.01 e in the median, and by about 0.3 e at most, in perchlorates, where our DFT code's match a calculation with all the electrons."}, "notes": ["A Bader charge is not an oxidation state: in a salt it's usually smaller, and in an alloy it also counts how the atoms share the space.", "Our own script averages the atoms' charges, and gives any maximum of the density on a bond between two like atoms of a non-metal or metalloid to those atoms.", "The values leave out spin–orbit coupling.", "The remaining notes are on the crystal's structure and ground state.", "The ground state's moments on neptunium are the spins alone, without the orbital moments that spin–orbit coupling brings. The real moments on neptunium, and their order, may be quite different, or they may vanish.", "With spin–orbit coupling a gap in r²SCAN+U is usually too narrow, so it needn't be nearer the real one than the gap without.", "r²SCAN+U can choose the wrong magnetic order, or give one to a crystal that really has none."], "caution": "The crystal's structure or ground state is in some doubt; see the notes after the results.", "structure": {"cell": {"a": 6.948, "c": 10.71}, "sites": [["Cs", "2b", 0, 0, 0], ["Rb", "2c", "1/3", "2/3", 0.25], ["Np", "2d", "2/3", "1/3", 0.25], ["F", "12i", 0.0672, 0.4062, 0.6402]], "relaxed_in": "r²SCAN+U (U = 1 eV on Np)", "starting_structure": "a calculated one from the Alexandria database"}, "values": {"mean_charges_e": {"Cs": 0.94, "Rb": 0.92, "Np": 2.77, "F": -0.77}, "mean_basin_volumes_Å3": {"Cs": 38.1, "Rb": 27.0, "Np": 17.0, "F": 19.1}}, "ground_state": {"method": "r²SCAN+U", "program": "our DFT code", "energy_above_hull_meV_per_atom": 51, "magnetic_order": "ferromagnetic", "kind_of_order_is_decided_in_this_method": false}, "notes_on_the_results": {"notes": ["The basins leave out 12% of the cell, where the density is under 0.001 electrons per bohr³.", "The remaining notes are on the crystal's structure and ground state.", "The magnetic order is undecided, since the lowest states are too close to rank with confidence."]}, "run_times": {"this_property": ["Our DFT code, r²SCAN+U single point with Bader charges (18 atoms, 81 k-points, spin-polarised): 20 s on 16 vCPUs (AMD EPYC)."]}}